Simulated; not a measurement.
{"formula": "Ba8BiAs3I4", "space_group": "R-3m", "property": "orbital make-up of the electronic states", "method": {"name": "r²SCAN+rVV10, with Löwdin's projections of the states", "program": "our DFT code", "known_error": "In our tests on 61 crystals, our DFT code and VASP agreed within 0.05 eV on a centre and 1 point on a share nine times in ten, but another choice of orbitals often changes a share by 10 to 60% of itself, and typically moves a centre by 0.1 eV, or by 0.3 for an early metal's d and 0.7 for a metal's p."}, "notes": ["Our DFT code projects the states on free atoms' orbitals, made orthogonal by Löwdin's method, and our own script averages over energy, so counts and shares are approximate.", "A shell's centre is the mean energy of the middle 80% of its filled states, over all its element's atoms, and its marks are the means around their 10% and 90% points. Its count includes its share of the bonds, so a formally empty shell has one too.", "Energies are from the valence-band top, and states are counted down to −17 eV. A shell may have gaps between its marks, so its centre is a mean and needn't be a level. Weight in a distant band can pull a mark far out, and the centre too.", "The shares of the highest filled and the lowest empty state are means over any states that are degenerate with them. Those within 0.3 eV can differ, since a flatter band nearby can outweigh that state.", "The rest of the states lies in shells that aren't named, such as most elements' outer s, or in no orbital, as between the atoms. Most metals' empty p shells aren't projected on, so their neighbours' counts and shares take in part of that weight.", "The empty d shell of Ba is projected on for the shares, and not for the counts.", "The d shell of Ba is wide enough to take in part of the neighbours' states, so its weight in the filled states can be too high.", "These states are calculated without spin–orbit coupling, which would split Ba 5p, Bi 6p and I 5p, and could mix or swap the make-up of the band edges.", "The remaining notes are on the crystal's structure and ground state.", "The ground state's two gaps alone don't show whether spin–orbit coupling has inverted the bands.", "Without spin–orbit coupling, the gap in r²SCAN+rVV10 of a compound of Pb, Bi or Po can be far wider than the real one, as it is in PbTe and Bi₂Te₃.", "With spin–orbit coupling a gap in r²SCAN+rVV10 is usually too narrow, unless the bands are inverted, so it needn't be nearer the real one than the gap without."], "values": {"filled_shells": {"Ba 5p": {"electrons_per_atom": 6.0, "centre_eV": -13.16, "lower_mark_eV": -13.5, "upper_mark_eV": -12.9}, "Bi 6s": {"electrons_per_atom": 1.8, "centre_eV": -8.86, "lower_mark_eV": -10.0, "upper_mark_eV": -8.8}, "Bi 6p": {"electrons_per_atom": 5.0, "centre_eV": -0.34, "lower_mark_eV": -1.3, "upper_mark_eV": -0.1}, "As 4s": {"electrons_per_atom": 1.8, "centre_eV": -8.48, "lower_mark_eV": -9.5, "upper_mark_eV": -8.4}, "As 4p": {"electrons_per_atom": 5.0, "centre_eV": -0.53, "lower_mark_eV": -1.0, "upper_mark_eV": -0.2}, "I 5p": {"electrons_per_atom": 5.7, "centre_eV": -3.73, "lower_mark_eV": -4.2, "upper_mark_eV": -3.3}}, "shares_within_0.3_eV_of_the_valence_band_top_percent": {"As 4p": 35, "Bi 6p": 33, "Ba 5d": 27, "I 5p": 1, "the rest": 4}, "shares_within_0.3_eV_of_the_conduction_band_bottom_percent": {"Ba 5d": 93, "As 4p": 1, "I 5p": 1, "the rest": 5}, "shares_of_the_highest_filled_state_percent": {"Bi 6p": 45, "Ba 5d": 26, "As 4p": 23, "I 5p": 3, "the rest": 3}, "shares_of_the_lowest_empty_state_percent": {"Ba 5d": 96, "the rest": 4}}, "structure": {"cell": {"a": 9.77, "c": 24.684}, "sites": [["Ba", "6c", 0, 0, 0.2647], ["Ba", "18h", 0.161, 0.839, 0.5966], ["Bi", "3a", 0, 0, 0], ["As", "9e", 0.5, 0, 0], ["I", "3b", 0, 0, 0.5], ["I", "9d", 0.5, 0, 0.5]], "relaxed_in": "r²SCAN+rVV10", "starting_structure": "a calculated one from the Alexandria database"}, "ground_state": {"method": "r²SCAN+rVV10", "program": "our DFT code", "energy_above_hull_meV_per_atom": 9, "magnetic_order": "none"}, "notes_on_the_results": {"notes": ["The highest energy at which Ba 5p holds most of the states is −12.73 eV, and the next band begins 3.80 eV above that."]}, "run_times": {"this_property": ["Our DFT code, r²SCAN+rVV10 single point with density of states, 2 runs (16 atoms, 3×3×3 k-mesh, 7×7×7 k-mesh for the density of states): 45 to 55 s each on 16 vCPUs (Intel Xeon).", "Of these, the runs added for the analysis of the shells (methods run: r²SCAN+rVV10) used 12 vCPU-minutes.", "Of these, the runs added for the analysis of the band edges (methods run: r²SCAN+rVV10) used 15 vCPU-minutes.", "A calculation may also rest on runs that weren't added for it."]}}